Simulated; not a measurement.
{"formula": "CoS2", "space_group": "Pa-3", "property": "electric field gradients and quadrupole couplings", "method": {"name": "r²SCAN", "program": "dft", "known_error": "In our tests on 74 crystals, none a known magnet or with a U, 83 quadrupole couplings lay typically 10% from the measured ones, but small ones can be far off, and in four salts with nearly degenerate d orbitals Fe's Mössbauer splittings were mostly 1.6 to 3 times too large."}, "notes": ["The gradients are for atoms at rest. Vzz is the tensor's principal value of largest size. A coupling is the size of eQVzz/h, for the isotope's tabulated quadrupole moment Q (Stone, IAEA, INDC(NDS)-0833, 2021).", "The gradients are those of the magnetic state, whose order, uneven filling of the orbitals or slight distortion can give a site a gradient or an asymmetry that the structure's symmetry forbids. Where it makes a site's atoms differ, the largest is given. An NQR line leaves out the hyperfine field of that order, which would split it.", "The remaining notes are on the crystal's structure and ground state.", "Without a U, r²SCAN can turn an insulating sulfide or selenide with moments into a metal, as r²SCAN did GaV₄S₈ in our tests, though most such metals had no gap in HSE06 either.", "r²SCAN can give a metal moments that are too large, or that the real one lacks, and can choose the wrong order."], "caution": "Some of these results are doubtful; see the notes after them.", "structure": {"cell": {"a": 5.527}, "sites": [["Co", "4a", 0, 0, 0], ["S", "8c", 0.3904, 0.3904, 0.3904]], "relaxed_in": "r²SCAN", "starting_structure": "a measured one from the Crystallography Open Database"}, "values": {"sites": {"Co": {"Vzz_1e21_V_per_m2": -1.85, "asymmetry": 0.0, "Vzz_axis": "along ⟨111⟩", "isotope": "59Co", "quadrupole_coupling_size_MHz": 18.8, "highest_NQR_line_MHz": 4.02}, "S": {"Vzz_1e21_V_per_m2": 17.2, "asymmetry": 0.0, "isotope": "33S", "quadrupole_coupling_size_MHz": 28.9, "highest_NQR_line_MHz": 14.4}}}, "ground_state": {"method": "r²SCAN", "program": "dft", "energy_above_hull_meV_per_atom": 0, "magnetic_order": "ferromagnetic"}, "notes_on_the_results": {"notes": ["By Löwdin's projections, Co's d orbitals hold 7.82 electrons, and dxy + dx²−y² − (dxz + dyz)/2 − dz² is −0.08, with z along the axis of Vzz. These counts move charge from anions to cations, so they compare only between sites with like neighbours, and to about 0.03 electron. A positive imbalance makes Vzz more positive, but uneven p orbitals, which aren't counted, often outweigh it.", "At S, a coarser mesh of k-points may change the gradient by up to a quarter, or by 0.04 × 10²¹ V/m² where it is small.", "The remaining notes are on the crystal's structure and ground state.", "The Co ions lie on a symmetry axis and, by a rough count from the net moment, may have their d level partly filled, and no run started from a Jahn–Teller distortion that alternates from ion to ion. So r²SCAN could have missed a gap that needs such a distortion, or an order of the orbitals or charges."]}, "run_times": {"this_property": ["r²SCAN single point with electric field gradients, 2 runs (12 atoms, spin-polarised): 9 s (9×9×9 k-mesh) and 16 s (1,024 k-points) on 16 vCPUs (AMD EPYC).", "r²SCAN single point (12 atoms, 9×9×9 k-mesh, spin-polarised): 11 s on 16 vCPUs (AMD EPYC).", "Together these used 9.6 vCPU-minutes."]}}